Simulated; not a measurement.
{"formula": "MgV5Ru6", "space_group": "Immm", "property": "relaxed structure and formation energy", "method": {"name": "r²SCAN", "program": "dft", "known_error": "On magnetic metals in our tests, it missed measured formation enthalpies by 0.08 eV per atom and volumes by 2% on average. Its competing phases and elements may have used any of our builds. Put on one zero, their energies agreed within 0.13 meV per atom in nine of ten, but about one magnetic run in fifty ended in another state."}, "notes": ["A learned potential took the relaxation's first steps, and DFT finished it. No distortion of lower symmetry was looked for, except any that an order of spins or orbitals brings, so the crystal may be unstable against one.", "The hull is built from a list of measured and predicted phases of these elements, in the same method. Most of those were relaxed by a learned potential and then loosely by DFT, which in a few left the potential's cell as it was.", "In our tests the cohesive energies of 22 transition metals missed by 0.4 eV per atom on average, and a compound carries its elements' errors in proportion.", "The states at the Fermi level are averaged over about 0.1 eV.", "A label such as V1 counts that element's sites, in the structure's order.", "The formation energy is relative to hcp Mg, bcc V and hcp Ru.", "Our list of phases has no other structure of this formula, so none was compared.", "r²SCAN can give a metal moments that are too large, or that the real one lacks, and can choose the wrong order."], "structure": {"cell": {"a": 4.245, "b": 6, "c": 12.704}, "sites": [["Mg", "2a", 0, 0, 0], ["V", "2d", 0.5, 0, 0.5], ["V", "4i", 0, 0, 0.3348], ["V", "4j", 0.5, 0, 0.1661], ["Ru", "4h", 0, 0.2452, 0.5], ["Ru", "8l", 0, 0.252, 0.1697]], "relaxed_in": "r²SCAN", "before_relaxation": {"source": "a calculated one from the Alexandria database", "space_group": "Immm", "cell": {"a": 4.273, "b": 6.027, "c": 12.82}, "sites": [["Mg", "2a", 0, 0, 0], ["V", "2d", 0.5, 0, 0.5], ["V", "4i", 0, 0, 0.3352], ["V", "4j", 0.5, 0, 0.167], ["Ru", "4h", 0, 0.2456, 0.5], ["Ru", "8l", 0, 0.2517, 0.1694]]}}, "values": {"formation_energy_eV_per_atom": -0.326, "energy_above_hull_meV_per_atom": 19, "cohesive_energy_eV_per_atom": 5.56, "band_gap_eV": 0.0, "states_at_fermi_level_per_eV_per_atom": 0.78, "unenhanced_sommerfeld_coefficient_mJ_per_K2_per_mol_of_atoms": 1.83, "density_g_per_cm3": 9.09, "volume_Å3_per_atom": 13.48, "magnetic_order": "ferromagnetic", "kind_of_order_is_decided_in_this_method": true, "net_moment_μB_per_formula_unit": 2.04, "dimensions_of_bonding": 3, "is_polar": false, "nearest_neighbours_Å": {"V–Ru": 2.56, "Mg–Ru": 2.62}, "neighbours": {"Mg": "8 Ru (4 at 2.62 and 4 at 2.63 Å) and 6 V (4 at 2.99 and 2 at 3.00 Å)", "V1": "8 Ru (4 at 2.58 and 4 at 2.62 Å), 4 V at 2.98 Å and 2 Mg at 3.00 Å", "V2": "8 Ru (2 at 2.56 and 6 at 2.59 Å) and 6 V (2 at 2.98, 2 at 3.00 and 2 at 3.02 Å)", "V3": "8 Ru (2 at 2.56 and 6 at 2.61 Å), 2 Mg at 2.99 Å and 4 V (2 at 3.00 and 2 at 3.02 Å)", "Ru1": "6 V (2 at 2.56, 2 at 2.58 and 2 at 2.61 Å), 2 Mg at 2.62 Å and 6 Ru (1 at 2.94, 4 at 3.03 and 1 at 3.06 Å)", "Ru2": "7 V at 2.56 to 2.62 Å, 1 Mg at 2.63 Å and 6 Ru at 2.94 to 3.03 Å"}, "lowest_mixture_of_other_formulas": [{"formula": "MgV2Ru3", "space_group": "P4/mmm", "share_of_atoms": 0.5, "formation_energy_eV_per_atom": -0.361, "structure_is_from": "OQMD"}, {"formula": "V5Ru3", "space_group": "Cmmm", "share_of_atoms": 0.25, "formation_energy_eV_per_atom": -0.367, "structure_is_from": "Alexandria"}, {"formula": "V3Ru5", "space_group": "Pbam", "share_of_atoms": 0.25, "formation_energy_eV_per_atom": -0.29, "structure_is_by_analogy": true}], "energy_above_that_mixture_meV_per_atom": 19}, "repeats": [{"of": "relaxation and ground state", "report": ["It gave no result. It was stopped before it finished."], "run_times": {"this_calculation": ["The learned potential PET-OMat, finite-difference Hessian to precondition DFT's relaxation, 2 runs: 9 s (12 atoms) and 9 s (24 atoms) on 4 vCPUs."]}}], "run_times": {"relaxation_and_ground_state": ["The learned potential PET-OMat, first guess at the structure, which DFT may not use (12 atoms): 10 s on 4 vCPUs (AMD EPYC).", "r²SCAN single point, 9 runs (12 atoms): from 11 s (192 k-points, light settings) to 39 s (192 k-points, spin-polarised, light settings) on 4 vCPUs (AMD EPYC), summing to 3.5 min.", "r²SCAN single point, 16 runs (spin-polarised): from 8 s (12 atoms, 288 k-points, light settings) to 68 s (24 atoms, 96 k-points, light settings) on 16 vCPUs (AMD EPYC), summing to 7.0 min.", "r²SCAN relaxation, 3 runs (spin-polarised): from 21 s (12 atoms, 240 k-points, 5 steps) to 59 s (24 atoms, 270 k-points, 6 steps) on 16 vCPUs (AMD EPYC), summing to 2.1 min.", "r²SCAN single point, 6 runs (spin-polarised, light settings): from 44 s (24 atoms, 120 k-points) to 7.2 min (24 atoms, 144 k-points) on 16 vCPUs (AMD EPYC), summing to 18 min.", "r²SCAN single point with band energies (12 atoms, 540 k-points, bands at 210 k-points, spin-polarised): 31 s on 16 vCPUs (AMD EPYC).", "Together these used 7.7 vCPU-hours."]}}